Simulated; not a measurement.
{"formula": "ZnP2O6", "space_group": "Cc", "property": "Raman spectrum", "method": {"name": "harmonic modes at Γ, from force constants, Born charges and Raman tensors by perturbation theory in r²SCAN, with Placzek's formula for a powder's areas at 532 nm and 300 K, off resonance", "program": "The DFT code, with our own scripts for the modes, their symmetries and their areas", "known_error": "In our tests on 40 insulators, half of 110 measured Raman lines were met within 1.4%, and nine in ten within 7%; the line of largest area was the one that is measured strongest in 8 of 10 crystals (whose spectra we took from memory), and no efficiency was set against a measured one."}, "notes": ["Strongest means of largest area. Widths aren't calculated, and a narrow line may stand taller.", "Only a few kinds of bond are examined in naming a mode's motion, so it may also stretch others.", "Stability away from Γ wasn't calculated.", "The remaining notes are on the crystal's structure and ground state.", "A real form can lie above another if it is made at high pressure or temperature. DFT can also misrank two forms, as r²SCAN puts rutile above anatase, and hcp Co above bcc.", "The gap in r²SCAN is typically 20 to 30% too narrow, by our tests."], "caution": "Some of these results are doubtful; see the notes after them.", "structure": {"cell": {"a": 7.658, "b": 7.628, "c": 16.346, "beta": 92.07}, "sites": [["Zn", "4a", 0, 0.0993, 0], ["Zn", "4a", 0.0896, 0.1937, 0.2155], ["P", "4a", 0.176, 0.2105, 0.7435], ["P", "4a", 0.1893, 0.4806, 0.3554], ["P", "4a", 0.4108, 0.0176, 0.9727], ["P", "4a", 0.4153, 0.2705, 0.108], ["O", "4a", 0.0016, 0.4328, 0.3895], ["O", "4a", 0.0361, 0.3027, 0.6817], ["O", "4a", 0.1177, 0.0316, 0.7657], ["O", "4a", 0.1542, 0.3242, 0.8235], ["O", "4a", 0.2195, 0.3607, 0.2857], ["O", "4a", 0.2204, 0.0371, 0.9563], ["O", "4a", 0.2331, 0.2084, 0.1201], ["O", "4a", 0.3212, 0.4926, 0.4238], ["O", "4a", 0.3515, 0.2314, 0.7088], ["O", "4a", 0.4501, 0.4618, 0.0974], ["O", "4a", 0.478, 0.1515, 0.506], ["O", "4a", 0.4881, 0.1711, 0.0307]], "relaxed_in": "r²SCAN", "starting_structure": "a measured one from the Crystallography Open Database"}, "values": {"lines_allowed_by_symmetry": 105, "strongest_line_cm-1": 1206, "strongest_line_percent_of_area": 20, "strongest_line_efficiency_1e-9_per_cm_per_sr": 33, "total_efficiency_1e-9_per_cm_per_sr": 160, "lines": [{"frequency_cm-1": 25, "symmetry": "A″", "area_percent_of_strongest": null, "kinetic_energy_and_motion": "O 77%, Zn 17%"}, {"frequency_cm-1": 31, "symmetry": "A′", "area_percent_of_strongest": null, "kinetic_energy_and_motion": "O 59%, Zn 23%, P 18%"}, {"frequency_cm-1": 45, "symmetry": "A″", "area_percent_of_strongest": null, "kinetic_energy_and_motion": "O 57%, Zn 25%, P 18%"}, {"frequency_cm-1": 47, "symmetry": "A″", "area_percent_of_strongest": null, "kinetic_energy_and_motion": "O 51%, Zn 29%, P 20%"}, {"frequency_cm-1": 49, "symmetry": "A′", "area_percent_of_strongest": null, "kinetic_energy_and_motion": "O 45%, Zn 32%, P 22%"}, {"frequency_cm-1": 62, "symmetry": "A″", "area_percent_of_strongest": 2, "kinetic_energy_and_motion": "O 47%, Zn 34%, P 19%"}, {"frequency_cm-1": 67, "symmetry": "A′", "area_percent_of_strongest": 4, "kinetic_energy_and_motion": "O 67%, P 18%"}, {"frequency_cm-1": 81, "symmetry": "A′", "area_percent_of_strongest": 28, "kinetic_energy_and_motion": "O 72%, Zn 19%"}, {"frequency_cm-1": 86, "symmetry": "A″", "area_percent_of_strongest": 1, "kinetic_energy_and_motion": "O 70%, P 18%"}, {"frequency_cm-1": 94, "symmetry": "A′", "area_percent_of_strongest": 7, "kinetic_energy_and_motion": "O 70%, Zn 25%"}, {"frequency_cm-1": 97, "symmetry": "A″", "area_percent_of_strongest": 3, "kinetic_energy_and_motion": "O 74%, Zn 17%"}, {"frequency_cm-1": 98, "symmetry": "A′", "area_percent_of_strongest": 7, "kinetic_energy_and_motion": "O 63%, Zn 21%, P 16%"}, {"frequency_cm-1": 107, "symmetry": "A″", "area_percent_of_strongest": 2, "kinetic_energy_and_motion": "O 62%, P 22%, Zn 16%"}, {"frequency_cm-1": 113, "symmetry": "A″", "area_percent_of_strongest": 1, "kinetic_energy_and_motion": "O 57%, Zn 29%"}, {"frequency_cm-1": 113, "symmetry": "A′", "area_percent_of_strongest": 7, "kinetic_energy_and_motion": "O 63%, Zn 26%"}, {"frequency_cm-1": 121, "symmetry": "A′", "area_percent_of_strongest": 3, "kinetic_energy_and_motion": "O 74%, Zn 18%"}, {"frequency_cm-1": 126, "symmetry": "A″", "area_percent_of_strongest": "<1", "kinetic_energy_and_motion": "O 61%, Zn 23%, P 16%"}, {"frequency_cm-1": 141, "symmetry": "A′", "area_percent_of_strongest": 7, "kinetic_energy_and_motion": "O 67%, Zn 22%"}, {"frequency_cm-1": 146, "symmetry": "A″", "area_percent_of_strongest": "<1", "kinetic_energy_and_motion": "O 61%, Zn 34%"}, {"frequency_cm-1": 152, "symmetry": "A″", "area_percent_of_strongest": 2, "kinetic_energy_and_motion": "O 63%, Zn 28%"}, {"frequency_cm-1": 162, "symmetry": "A′", "area_percent_of_strongest": 2, "kinetic_energy_and_motion": "O 72%, Zn 20%"}, {"frequency_cm-1": 168, "symmetry": "A′", "area_percent_of_strongest": 2, "kinetic_energy_and_motion": "O 52%, Zn 42%"}, {"frequency_cm-1": 170, "symmetry": "A″", "area_percent_of_strongest": "<1", "kinetic_energy_and_motion": "O 46%, Zn 42%"}, {"frequency_cm-1": 180, "symmetry": "A′", "area_percent_of_strongest": 2, "kinetic_energy_and_motion": "O 56%, Zn 36%"}, {"frequency_cm-1": 193, "symmetry": "A″", "area_percent_of_strongest": 2, "kinetic_energy_and_motion": "O 70%, Zn 20%"}, {"frequency_cm-1": 203, "symmetry": "A′", "area_percent_of_strongest": 6, "kinetic_energy_and_motion": "O 52%, Zn 35%"}, {"frequency_cm-1": 206, "symmetry": "A″", "area_percent_of_strongest": "<1", "kinetic_energy_and_motion": "O 58%, Zn 28%"}, {"frequency_cm-1": 219, "symmetry": "A″", "area_percent_of_strongest": "<1", "kinetic_energy_and_motion": "Zn 45%, O 41%"}, {"frequency_cm-1": 223, "symmetry": "A′", "area_percent_of_strongest": 2, "kinetic_energy_and_motion": "O 45%, Zn 41%"}, {"frequency_cm-1": 226, "symmetry": "A″", "area_percent_of_strongest": "<1", "kinetic_energy_and_motion": "O 53%, Zn 40%"}, {"frequency_cm-1": 230, "symmetry": "A′", "area_percent_of_strongest": 1, "kinetic_energy_and_motion": "O 51%, Zn 42%"}, {"frequency_cm-1": 244, "symmetry": "A″", "area_percent_of_strongest": 2, "kinetic_energy_and_motion": "O 57%, Zn 28%"}, {"frequency_cm-1": 244, "symmetry": "A′", "area_percent_of_strongest": 3, "kinetic_energy_and_motion": "O 53%, Zn 31%, P 15%"}, {"frequency_cm-1": 252, "symmetry": "A′", "area_percent_of_strongest": 15, "kinetic_energy_and_motion": "O 67%, Zn 19%"}, {"frequency_cm-1": 254, "symmetry": "A″", "area_percent_of_strongest": 5, "kinetic_energy_and_motion": "O 67%, Zn 17%, P 16%"}, {"frequency_cm-1": 272, "symmetry": "A″", "area_percent_of_strongest": 2, "kinetic_energy_and_motion": "O 75%"}, {"frequency_cm-1": 279, "symmetry": "A′", "area_percent_of_strongest": 15, "kinetic_energy_and_motion": "O 75%, P 17%"}, {"frequency_cm-1": 302, "symmetry": "A″", "area_percent_of_strongest": "<1", "kinetic_energy_and_motion": "O 73%"}, {"frequency_cm-1": 306, "symmetry": "A′", "area_percent_of_strongest": 2, "kinetic_energy_and_motion": "O 75%, P 16%"}, {"frequency_cm-1": 323, "symmetry": "A′", "area_percent_of_strongest": 10, "kinetic_energy_and_motion": "O 91%"}, {"frequency_cm-1": 328, "symmetry": "A″", "area_percent_of_strongest": 2, "kinetic_energy_and_motion": "O 88%"}, {"frequency_cm-1": 355, "symmetry": "A″", "area_percent_of_strongest": "<1", "kinetic_energy_and_motion": "O 81%, P 17%"}, {"frequency_cm-1": 357, "symmetry": "A′", "area_percent_of_strongest": 2, "kinetic_energy_and_motion": "O 83%, P 16%"}, {"frequency_cm-1": 359, "symmetry": "A″", "area_percent_of_strongest": "<1", "kinetic_energy_and_motion": "O 84%"}, {"frequency_cm-1": 364, "symmetry": "A′", "area_percent_of_strongest": 4, "kinetic_energy_and_motion": "O 87%"}, {"frequency_cm-1": 370, "symmetry": "A″", "area_percent_of_strongest": 4, "kinetic_energy_and_motion": "O 91%"}, {"frequency_cm-1": 371, "symmetry": "A′", "area_percent_of_strongest": 4, "kinetic_energy_and_motion": "O 82%"}, {"frequency_cm-1": 401, "symmetry": "A′", "area_percent_of_strongest": 2, "kinetic_energy_and_motion": "O 82%"}, {"frequency_cm-1": 408, "symmetry": "A″", "area_percent_of_strongest": 1, "kinetic_energy_and_motion": "O 84%"}, {"frequency_cm-1": 413, "symmetry": "A″", "area_percent_of_strongest": 2, "kinetic_energy_and_motion": "O 91%"}, {"frequency_cm-1": 414, "symmetry": "A′", "area_percent_of_strongest": 12, "kinetic_energy_and_motion": "O 92%"}, {"frequency_cm-1": 424, "symmetry": "A′", "area_percent_of_strongest": 15, "kinetic_energy_and_motion": "O 79%, P 20%"}, {"frequency_cm-1": 434, "symmetry": "A″", "area_percent_of_strongest": 3, "kinetic_energy_and_motion": "O 90%"}, {"frequency_cm-1": 437, "symmetry": "A′", "area_percent_of_strongest": 6, "kinetic_energy_and_motion": "O 90%"}, {"frequency_cm-1": 447, "symmetry": "A″", "area_percent_of_strongest": "<1", "kinetic_energy_and_motion": "O 81%, P 16%"}, {"frequency_cm-1": 449, "symmetry": "A″", "area_percent_of_strongest": "<1", "kinetic_energy_and_motion": "O 85%"}, {"frequency_cm-1": 454, "symmetry": "A′", "area_percent_of_strongest": 4, "kinetic_energy_and_motion": "O 71%, P 28%"}, {"frequency_cm-1": 458, "symmetry": "A′", "area_percent_of_strongest": 6, "kinetic_energy_and_motion": "O 77%, P 20%"}, {"frequency_cm-1": 479, "symmetry": "A″", "area_percent_of_strongest": 3, "kinetic_energy_and_motion": "O 61%, P 36%"}, {"frequency_cm-1": 494, "symmetry": "A′", "area_percent_of_strongest": 1, "kinetic_energy_and_motion": "O 65%, P 33%"}, {"frequency_cm-1": 500, "symmetry": "A″", "area_percent_of_strongest": "<1", "kinetic_energy_and_motion": "O 59%, P 38%"}, {"frequency_cm-1": 512, "symmetry": "A″", "area_percent_of_strongest": "<1", "kinetic_energy_and_motion": "O 66%, P 31%"}, {"frequency_cm-1": 520, "symmetry": "A′", "area_percent_of_strongest": 4, "kinetic_energy_and_motion": "O 60%, P 35%"}, {"frequency_cm-1": 531, "symmetry": "A′", "area_percent_of_strongest": 1, "kinetic_energy_and_motion": "O 62%, P 35%"}, {"frequency_cm-1": 534, "symmetry": "A′", "area_percent_of_strongest": 1, "kinetic_energy_and_motion": "O 63%, P 33%"}, {"frequency_cm-1": 537, "symmetry": "A″", "area_percent_of_strongest": 1, "kinetic_energy_and_motion": "O 63%, P 34%"}, {"frequency_cm-1": 552, "symmetry": "A″", "area_percent_of_strongest": "<1", "kinetic_energy_and_motion": "O 67%, P 30%"}, {"frequency_cm-1": 559, "symmetry": "A′", "area_percent_of_strongest": 1, "kinetic_energy_and_motion": "O 59%, P 35%"}, {"frequency_cm-1": 565, "symmetry": "A″", "area_percent_of_strongest": "<1", "kinetic_energy_and_motion": "O 60%, P 36%"}, {"frequency_cm-1": 583, "symmetry": "A′", "area_percent_of_strongest": "<1", "kinetic_energy_and_motion": "O 66%, P 31%"}, {"frequency_cm-1": 595, "symmetry": "A″", "area_percent_of_strongest": "<1", "kinetic_energy_and_motion": "O 63%, P 34%"}, {"frequency_cm-1": 619, "symmetry": "A′", "area_percent_of_strongest": "<1", "kinetic_energy_and_motion": "O 75%, P 24%"}, {"frequency_cm-1": 623, "symmetry": "A″", "area_percent_of_strongest": "<1", "kinetic_energy_and_motion": "O 77%, P 20%"}, {"frequency_cm-1": 695, "symmetry": "A′", "area_percent_of_strongest": 92, "kinetic_energy_and_motion": "O 58%, P 42%"}, {"frequency_cm-1": 703, "symmetry": "A″", "area_percent_of_strongest": "<1", "kinetic_energy_and_motion": "O 55%, P 45%"}, {"frequency_cm-1": 714, "symmetry": "A″", "area_percent_of_strongest": "<1", "kinetic_energy_and_motion": "O 58%, P 42%"}, {"frequency_cm-1": 732, "symmetry": "A′", "area_percent_of_strongest": 3, "kinetic_energy_and_motion": "P 53%, O 46%"}, {"frequency_cm-1": 741, "symmetry": "A′", "area_percent_of_strongest": 2, "kinetic_energy_and_motion": "P 51%, O 48%"}, {"frequency_cm-1": 763, "symmetry": "A″", "area_percent_of_strongest": 1, "kinetic_energy_and_motion": "P 65%, O 35%; stretches P–O"}, {"frequency_cm-1": 772, "symmetry": "A″", "area_percent_of_strongest": "<1", "kinetic_energy_and_motion": "P 68%, O 32%; stretches P–O"}, {"frequency_cm-1": 782, "symmetry": "A′", "area_percent_of_strongest": "<1", "kinetic_energy_and_motion": "P 75%, O 25%; stretches P–O"}, {"frequency_cm-1": 901, "symmetry": "A′", "area_percent_of_strongest": "<1", "kinetic_energy_and_motion": "O 85%, P 15%; stretches P–O"}, {"frequency_cm-1": 997, "symmetry": "A″", "area_percent_of_strongest": "<1", "kinetic_energy_and_motion": "O 77%, P 23%; stretches P–O"}, {"frequency_cm-1": 1009, "symmetry": "A″", "area_percent_of_strongest": "<1", "kinetic_energy_and_motion": "O 76%, P 24%; stretches P–O"}, {"frequency_cm-1": 1013, "symmetry": "A′", "area_percent_of_strongest": "<1", "kinetic_energy_and_motion": "O 78%, P 22%; stretches P–O"}, {"frequency_cm-1": 1038, "symmetry": "A′", "area_percent_of_strongest": 1, "kinetic_energy_and_motion": "O 79%, P 21%; stretches P–O"}, {"frequency_cm-1": 1046, "symmetry": "A″", "area_percent_of_strongest": 2, "kinetic_energy_and_motion": "O 80%, P 19%; stretches P–O"}, {"frequency_cm-1": 1070, "symmetry": "A″", "area_percent_of_strongest": "<1", "kinetic_energy_and_motion": "O 78%, P 22%; stretches P–O"}, {"frequency_cm-1": 1073, "symmetry": "A′", "area_percent_of_strongest": 1, "kinetic_energy_and_motion": "O 80%, P 20%; stretches P–O"}, {"frequency_cm-1": 1091, "symmetry": "A′", "area_percent_of_strongest": 5, "kinetic_energy_and_motion": "O 87%; stretches P–O"}, {"frequency_cm-1": 1095, "symmetry": "A″", "area_percent_of_strongest": 3, "kinetic_energy_and_motion": "O 85%; stretches P–O"}, {"frequency_cm-1": 1126, "symmetry": "A″", "area_percent_of_strongest": "<1", "kinetic_energy_and_motion": "O 88%; stretches P–O"}, {"frequency_cm-1": 1137, "symmetry": "A′", "area_percent_of_strongest": 5, "kinetic_energy_and_motion": "O 83%, P 17%; stretches P–O"}, {"frequency_cm-1": 1171, "symmetry": "A′", "area_percent_of_strongest": 2, "kinetic_energy_and_motion": "O 80%, P 20%; stretches P–O"}, {"frequency_cm-1": 1186, "symmetry": "A″", "area_percent_of_strongest": 1, "kinetic_energy_and_motion": "O 76%, P 24%; stretches P–O"}, {"frequency_cm-1": 1199, "symmetry": "A″", "area_percent_of_strongest": 3, "kinetic_energy_and_motion": "O 76%, P 24%; stretches P–O"}, {"frequency_cm-1": 1206, "symmetry": "A′", "area_percent_of_strongest": 100, "kinetic_energy_and_motion": "O 73%, P 27%; stretches P–O"}, {"frequency_cm-1": 1219, "symmetry": "A′", "area_percent_of_strongest": 12, "kinetic_energy_and_motion": "O 57%, P 43%; stretches P–O"}, {"frequency_cm-1": 1227, "symmetry": "A″", "area_percent_of_strongest": 2, "kinetic_energy_and_motion": "O 56%, P 44%; stretches P–O"}, {"frequency_cm-1": 1258, "symmetry": "A′", "area_percent_of_strongest": 6, "kinetic_energy_and_motion": "O 58%, P 42%; stretches P–O"}, {"frequency_cm-1": 1261, "symmetry": "A″", "area_percent_of_strongest": 2, "kinetic_energy_and_motion": "O 58%, P 42%; stretches P–O"}, {"frequency_cm-1": 1275, "symmetry": "A″", "area_percent_of_strongest": 1, "kinetic_energy_and_motion": "O 58%, P 42%; stretches P–O"}, {"frequency_cm-1": 1275, "symmetry": "A′", "area_percent_of_strongest": 2, "kinetic_energy_and_motion": "O 58%, P 42%; stretches P–O"}, {"frequency_cm-1": 1297, "symmetry": "A′", "area_percent_of_strongest": 2, "kinetic_energy_and_motion": "O 57%, P 43%; stretches P–O"}, {"frequency_cm-1": 1325, "symmetry": "A″", "area_percent_of_strongest": 2, "kinetic_energy_and_motion": "O 57%, P 43%; stretches P–O"}], "optical_modes_by_where_symmetry_allows_them": {"Raman and infrared": "52A′ + 53A″"}, "mean_electronic_permittivity": 2.48}, "ground_state": {"method": "r²SCAN", "program": "dft", "energy_above_hull_meV_per_atom": 15, "magnetic_order": "none"}, "notes_on_the_results": {"notes": ["Its lines under 50 cm⁻¹ aren't counted among the strongest, in the shares or in the efficiencies. They lie close to the laser's own line, and their areas go nearly as the inverse square of an unsure frequency. As calculated, and in percent of the strongest line above 50 cm⁻¹, those areas are 4 at 25, 7 at 31, under 1 at 45, 2 at 47 and 3 at 49 cm⁻¹.", "The line at 695 cm⁻¹ is 92% as strong as the strongest, so a small error could make them change places.", "In the vibration at 1206 cm⁻¹, with the largest move of an atom taken as 0.1 Å, the first-order changes of length include −0.04 to +0.13 Å for P–O (1.48 to 1.61 Å long, and changing most at 1.49) and −0.09 to −0.01 Å for Zn–O (1.91 to 1.96 Å long, and changing most at 1.91).", "For the three strongest lines above 50 cm⁻¹, the sites with at least 15% of the kinetic energy are: O11 (15%) in the A′ line at 1206 cm⁻¹; O2 (17%) and P1 (15%) in the A′ line at 695 cm⁻¹; O9 (25%) in the A′ line at 81 cm⁻¹. An element's sites are numbered in the structure's order.", "Polar modes are given at their transverse frequencies, with only the Raman area that is scattered within about 15 cm⁻¹ of those. Their longitudinal and oblique waves scatter at other frequencies, up to 1343 cm⁻¹, and are left out of the lines, the total and the shares.", "The remaining notes are on the crystal's structure and ground state.", "The crystal lies 15 meV per atom above another structure of this formula, a measured one (COD 1007095) in space group C2/c."]}, "run_times": {"this_property": ["r²SCAN DFPT Γ-point phonons, permittivity and Born charges with their ground state (36 atoms, 18 k-points, further k-points of its own for the field's response): 98 s on 16 vCPUs (AMD EPYC).", "r²SCAN DFPT Raman tensors and χ⁽²⁾ with their ground state (36 atoms, 9 k-points, 32-point k-mesh for the density and further k-points of its own for the field's response): 3.6 min on 16 vCPUs (Intel Xeon).", "Together these used 83 vCPU-minutes."]}}